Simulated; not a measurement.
{"formula": "LaSc2O2N", "space_group": "P-3m1", "property": "plasma frequency and Fermi velocity", "method": {"name": "r²SCAN", "program": "The DFT code and BoltzTraP2 26.3.1", "known_error": "In our tests on 28 metals, its plasma frequencies missed the measured ones by 13% in the median and were mostly too high, most of all in the magnets Fe and FeSn, at 1.7 and 2.6 times the measured."}, "notes": ["BoltzTraP2 interpolated the bands from 805 irreducible k-points. The sums over the Fermi surface are at 300 K, without spin–orbit coupling. The plasma frequency is Drude's, unscreened. All electrons are taken to have one mean free path λ, which isn't calculated. Correlations that make electrons heavier are left out."], "values": {"plasma_frequency_eV": 3.68, "rms_fermi_velocity_1e5_m_per_s": 6.35, "resistivity_times_mean_free_path_1e-16_ohm_m2": 24.4, "lowest_plasma_frequency_eV": 2.81, "highest_plasma_frequency_eV": 4.04, "resistivity_times_mean_free_path_along_best_axis_1e-16_ohm_m2": 21.4, "resistivity_times_mean_free_path_along_worst_axis_1e-16_ohm_m2": 34.1}, "structure": {"cell": {"a": 3.234, "c": 8.541}, "sites": [["La", "1a", 0, 0, 0], ["Sc", "2d", "1/3", "2/3", 0.3509], ["O", "2d", "1/3", "2/3", 0.783], ["N", "1b", 0, 0, 0.5]], "relaxed_in": "r²SCAN", "starting_structure": "a calculated one from the Open Quantum Materials Database"}, "ground_state": {"method": "r²SCAN", "program": "dft", "energy_above_hull_meV_per_atom": 55, "magnetic_order": "none"}, "notes_on_the_results": {"notes": ["The plasma frequency is 4.04 eV in the ab plane and 2.81 along c, with a root mean square of 3.68. On their own k-mesh, these sums have 0.17 states per eV and atom at the Fermi level.", "The resistivity times λ is 21.4 × 10⁻¹⁶ Ω m² in the ab plane and 34.1 along c, with a harmonic mean of 24.4."]}, "run_times": {"this_property": ["r²SCAN single point with band energies, 4 runs (6 atoms, 576 k-points): from 9 s (bands at 119 k-points) to 16 s (bands at 320 k-points) on 4 vCPUs (AMD EPYC), summing to 50 s.", "r²SCAN single point with band energies (6 atoms, 576 k-points, bands at 805 k-points): 9 s on 16 vCPUs (AMD EPYC).", "BoltzTraP2, band interpolation and Boltzmann transport, 3 runs (6 atoms, 2 bands): from 6 s (119 irreducible k-points) to 9 s (805 irreducible k-points) on 4 vCPUs (AMD EPYC), summing to 21 s.", "Together these used 7.1 vCPU-minutes."]}}